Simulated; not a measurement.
{"what": "The passage of one Ca atom through monolayer 1H-WSe₂ with one Se vacancy in the upper face.", "series": ["Metals through monolayer 1H-WSe₂ with one Se vacancy in the upper face (the metal changes)", "Ca through openings in monolayer 1H-WSe₂ (the opening changes)", "Ca through sheets with one chalcogen vacancy in the upper face (the sheet changes)"], "method": "Plane-wave PAW DFT in our DFT code, with a smooth cutoff about 450 eV, Gaussian smearing of 0.01 eV, a dipole correction and a search for lower electronic states at each minimum and top. Structures, and every value that names no other method, are from r²SCAN+rVV10 on Γ alone, at its own lattice constant. The values of HSE06+rVV10, rev-vdW-DF2, RPBE are single points at those structures, and not their own minima or saddles. HSE06's rVV10 has our DFT code's own fitted damping. RPBE has no dispersion. Each value under energies includes the change that r²SCAN+rVV10 gave on a Γ-centred 3×3 k-mesh. The periodic cell is neutral, with one guest, and the sheet free-standing, with no substrate, metal film or field. Energies are static, with no zero-point or thermal terms, and with collinear spin and no spin–orbit coupling.", "search": "The learned potential PET-MAD-S 1.6 proposed the structures: it dropped the atom on up to ten spots of each face (or of one, where they're alike) and put it at 16 random places in the sheet, all within 2.5 Å of the defect's middle, and relaxed 14 ways through, of which 2 had their minima relaxed in DFT. The minima and tops given here were then relaxed in r²SCAN+rVV10, with every atom free and the cell fixed, the tops by a climbing elastic band. The atom was also dropped into the widest channel in r²SCAN+rVV10 itself. The path is the lowest over all those hops, which may be joined through copies by symmetry. Hops that looked far lower than the highest weren't climbed. No path was tried on which the atom stays behind in place of one of the sheet's, so a lower route may exist. The landings and the path were chosen on the coarser k-mesh. In choosing the deepest minimum, one more within 0.15 eV of the lowest was also compared on the finer one.", "lab_check": "The barriers are unchecked, as we found no measured one for a metal's passage through a known opening. Against related measurements, mostly on supported sheets or bulk crystals, r²SCAN+rVV10 missed two of our marks. Taking a top under the free atom's energy plus 0.3 eV as passable, it gave 4 of 5 reported outcomes (3 of them inferred with DFT's help), but not the only one that was blocked, Au at bilayer silica. For K on graphene it gave a binding 46% (0.46 eV) stronger, and a height just over 7% lower, than those on graphite, against marks of 25% and 7%. It met our marks on 6 bond lengths in graphene's holes (1.2% off on average; 4 are EXAFS fits of N-doped carbon powders) and on adatoms' sites and magnetism (5 of 6 right, but not Co's site).", "known_errors": "The search can miss a lower path or minimum. A second one, with other random starts and twice the effort, moved 5 of 58 random cases' barriers by over 0.1 eV: one down by 0.4 eV (53%), and four up by 8 to 14%. Another learned potential led DFT to a barrier over 0.1 eV lower in 2 of 27 (by 4 to 5%), and to such a deeper minimum in 1 of 28 (by 7% of its binding). Cells about twice as large moved 10 barriers by 0.05 eV on average (1.5% of their mean, but 45% of the smallest), and their binding energies by up to 7%, though the cases that depend most on the k-mesh weren't among them. In 4 cases VASP, on the same structures, differed by up to 0.02 eV in the barrier (at most 8%) and up to 0.13 eV in the binding energy (29% of that one).", "definitions": "A minimum counts if the guest has pulled none of the sheet's atoms from its place and lies within 3.3 Å of the defect's axis, or else only where no other was found. A landing is the lowest such one that an atom dropped from that side relaxed into, which can lie within the sheet, or at which the proposed paths stopped at over 2.2 Å from the middle on that side, if the way from there has the same top. A barrier is the path's top over that landing, so it leaves out the energy to get away again afterwards. The binding energy is the free atom's and the empty sheet's, less that of the deepest minimum that counts, which needn't lie on the path. A height is over the sheet's middle plane, as that lies about the atom. The solid metal is fcc Ca.", "empty_sheet": {"cell": "W27Se53", "unstrained_lattice_constant_A": 3.299, "faces_are_alike": false, "widest_straight_channel_radius_to_the_nuclei_A": 1.81, "cell_moment_muB": {"r²SCAN+rVV10": 0.0, "HSE06+rVV10": 0.0, "rev-vdW-DF2": 0.0, "RPBE": 0.0}, "highest_filled_and_lowest_empty_level_from_the_upper_vacuum_eV": {"r²SCAN+rVV10": [-5.37, -4.03], "HSE06+rVV10": [-5.6, -3.85]}, "about": "This is the lowest form that was found from starts near the plain cut. One whose atoms have hopped to other sites could be lower.", "largest_move_as_the_opening_relaxed_A": 0.21}, "free_atom_moment_muB": {"r²SCAN+rVV10": 0.0, "HSE06+rVV10": 0.0, "rev-vdW-DF2": 0.0, "RPBE": 0.0}, "energies": {"barrier_from_above_eV": {"r²SCAN+rVV10": 6.19, "HSE06+rVV10": 6.12, "rev-vdW-DF2": 5.94, "RPBE": 6.21}, "barrier_from_below_eV": {"r²SCAN+rVV10": 4.44, "HSE06+rVV10": 4.24, "rev-vdW-DF2": 4.36, "RPBE": 4.58}, "binding_energy_eV": {"r²SCAN+rVV10": 3.5, "HSE06+rVV10": 3.38, "rev-vdW-DF2": 2.87, "RPBE": 2.33}, "top_over_the_free_atom_eV": {"r²SCAN+rVV10": 2.69, "HSE06+rVV10": 2.75, "rev-vdW-DF2": 3.07, "RPBE": 3.88}, "deepest_minimum_over_the_solid_metal_eV": {"r²SCAN+rVV10": -1.26}, "top_over_the_solid_metal_eV": {"r²SCAN+rVV10": 4.93}, "deepest_minimum_over_an_adatom_on_the_perfect_sheet_eV": {"r²SCAN+rVV10": -2.53, "HSE06+rVV10": -2.63, "rev-vdW-DF2": -2.23, "RPBE": -2.28}, "top_over_an_adatom_on_the_perfect_sheet_eV": {"r²SCAN+rVV10": 3.66, "HSE06+rVV10": 3.49, "rev-vdW-DF2": 3.72, "RPBE": 3.94}}, "agreement": {"barrier_from_above": "The 4 functionals span 0.27 eV (4% of r²SCAN+rVV10's value), and agree on the sign.", "binding_energy": "The 4 functionals span 1.17 eV (33% of r²SCAN+rVV10's value), and agree on the sign.", "top_over_the_free_atom": "The 4 functionals span 1.19 eV (44% of r²SCAN+rVV10's value), and agree on the sign."}, "rates": {"about": "log₁₀ of the passages a second of an atom at the upper landing, by Arrhenius's law with an assumed, and not calculated, attempt frequency of 10¹³ per second. It leaves out getting away on the far side, and the atom's leaving by easier ways.", "at_100_C": {"r²SCAN+rVV10": -70.6, "HSE06+rVV10": -69.7, "rev-vdW-DF2": -67.2, "RPBE": -70.9, "spread_in_decades": 3.6}, "at_400_C": {"r²SCAN+rVV10": -33.3, "HSE06+rVV10": -32.8, "rev-vdW-DF2": -31.5, "RPBE": -33.5, "spread_in_decades": 2.0}}, "landing_from_above": {"height_A": 2.51, "nearest_neighbours_A": {"W": [3.1, 3.11, 3.12]}, "guest_hirshfeld_moment_muB": 0.22, "guest_bader_charge_e": 1.41, "largest_move_of_a_sheet_atom_A": 0.09, "cell_moment_muB": {"r²SCAN+rVV10": 2.0, "HSE06+rVV10": 2.0, "rev-vdW-DF2": 2.0, "RPBE": 2.0}, "highest_filled_and_lowest_empty_level_from_the_upper_vacuum_eV": {"r²SCAN+rVV10": [-4.33, -3.54], "HSE06+rVV10": [-4.62, -3.36]}}, "landing_from_below": {"height_A": -3.5, "nearest_neighbours_A": {"Se": [2.69, 2.7, 2.71], "W": [3.51]}, "guest_hirshfeld_moment_muB": 0.0, "guest_bader_charge_e": 1.46, "largest_move_of_a_sheet_atom_A": 0.18, "cell_moment_muB": {"r²SCAN+rVV10": 0.0, "HSE06+rVV10": 0.0, "rev-vdW-DF2": 0.0, "RPBE": 0.0}, "highest_filled_and_lowest_empty_level_from_the_upper_vacuum_eV": {"r²SCAN+rVV10": [-4.47, -3.9], "HSE06+rVV10": [-4.7, -3.99]}}, "top_of_the_path": {"height_A": -0.92, "nearest_neighbours_A": {"Se": [2.52, 2.79, 2.79], "W": [2.7, 2.94, 2.94]}, "guest_hirshfeld_moment_muB": 0.24, "guest_bader_charge_e": 1.26, "sheet_bonds_opened": ["Se–W from 2.50 to 5.20 Å"], "sheet_bonds_made": ["Se–W from 4.31 to 2.65 Å", "Se–W from 4.24 to 2.61 Å"], "largest_move_of_a_sheet_atom_A": 1.81, "cell_moment_muB": {"r²SCAN+rVV10": 2.0, "HSE06+rVV10": 0.0, "rev-vdW-DF2": 0.0, "RPBE": 0.0}, "about_the_moments": "On the finer k-mesh r²SCAN+rVV10 gives the cell 0.0 μB, so these moments, and the splitting of any levels, come partly from the coarser one.", "highest_filled_and_lowest_empty_level_from_the_upper_vacuum_eV": {"r²SCAN+rVV10": [-4.79, -4.53], "HSE06+rVV10": [-5.1, -4.41]}, "energy_of_bending_the_sheet_alone_eV": 6.05}, "path": {"about": "From above to below, in r²SCAN+rVV10, without the finer mesh. Energies count from the landing from above, and the images' include the smearing's entropy.", "steps": [{"minimum_eV": 0.0, "height_A": 2.51, "nearest_neighbours_A": {"W": [3.1, 3.11, 3.12]}}, {"hop": "climbed", "top_eV": 6.12, "images_height_A": [2.51, 1.65, 1.52, 0.56, -0.92, -2.23, -3.33, -3.41, -3.5], "images_eV": [0.0, 2.51, 3.19, 4.89, 6.12, 5.54, 4.61, 3.25, 1.77], "images_cell_moment_muB": [2.0, 0.0, 0.0, 2.0, 2.0, 0.0, 0.0, 2.0, 0.0]}, {"minimum_eV": 1.77, "height_A": -3.5, "nearest_neighbours_A": {"Se": [2.69, 2.7, 2.71], "W": [3.51]}}], "crosses_this_far_from_the_axis_A": 1.0, "higher_paths_tops_eV": [6.73]}, "structures": {"about": "Cartesian positions in Å, from r²SCAN+rVV10, of the guest and of 24 of the sheet's atoms about its way.", "cell": [[14.846, 8.572, 0.0], [-14.846, 8.572, 0.0], [0.0, 0.0, 17.0]], "empty": ["W 3.27 -1.89 -0.04", "W 1.53 0.88 -0.10", "Se 3.18 0.00 1.62", "Se 3.28 0.02 -1.70", "W 4.92 0.96 0.00", "W -1.53 0.88 -0.10", "Se 0.00 0.00 -1.87", "W -3.29 3.78 0.00", "Se -1.59 2.75 1.62", "Se -1.66 2.83 -1.70", "W 0.00 3.77 -0.04", "Se 1.59 2.75 1.62", "Se 1.66 2.83 -1.70", "W 3.29 3.78 0.00", "Se 4.93 2.85 1.68", "W -3.27 -1.89 -0.04", "Se -1.59 -2.75 1.62", "Se -1.62 -2.85 -1.70", "W 1.63 -4.74 0.00", "W 0.00 -1.77 -0.10", "Se 1.59 -2.75 1.62", "Se 1.62 -2.85 -1.70", "Se -3.18 0.00 1.62", "Se -3.28 0.02 -1.70"], "landing_from_above": ["Ca 0.01 -0.01 2.37", "W 3.28 -1.90 -0.04", "W 1.60 0.92 -0.14", "Se 3.19 0.00 1.63", "Se 3.32 -0.01 -1.72", "W 4.93 0.95 0.00", "W -1.60 0.92 -0.13", "Se 0.00 0.00 -1.84", "W -3.29 3.79 0.00", "Se -1.59 2.77 1.63", "Se -1.66 2.88 -1.72", "W 0.00 3.79 -0.04", "Se 1.59 2.77 1.63", "Se 1.66 2.88 -1.72", "W 3.29 3.79 0.00", "Se 4.93 2.85 1.68", "W -3.28 -1.89 -0.04", "Se -1.60 -2.76 1.63", "Se -1.67 -2.88 -1.72", "W 1.64 -4.74 0.00", "W 0.00 -1.85 -0.14", "Se 1.60 -2.76 1.63", "Se 1.67 -2.88 -1.72", "Se -3.19 -0.01 1.63", "Se -3.32 0.00 -1.72"], "landing_from_below": ["Ca 1.74 1.01 -3.60", "W 3.27 -1.99 -0.06", "W 1.38 0.82 -0.11", "Se 3.11 -0.04 1.55", "Se 3.33 -0.04 -1.69", "W 4.93 0.96 0.00", "W -1.50 1.05 -0.16", "Se -0.13 -0.08 -1.95", "W -3.30 3.81 -0.01", "Se -1.60 2.80 1.64", "Se -1.71 2.92 -1.77", "W -0.08 3.83 -0.06", "Se 1.52 2.72 1.57", "Se 1.63 2.90 -1.69", "W 3.29 3.79 0.00", "Se 4.90 2.83 1.68", "W -3.25 -1.88 -0.03", "Se -1.51 -2.74 1.57", "Se -1.62 -2.88 -1.69", "W 1.65 -4.76 -0.01", "W 0.16 -1.84 -0.17", "Se 1.62 -2.79 1.64", "Se 1.68 -2.95 -1.78", "Se -3.12 0.06 1.57", "Se -3.30 0.04 -1.69"], "top_of_the_path": ["Ca 0.98 0.57 -1.10", "W 3.35 -1.95 -0.05", "W 3.09 1.79 0.05", "Se 3.42 -0.09 1.67", "Se 3.63 -0.05 -1.70", "W 5.36 0.70 0.09", "W -1.88 0.64 -0.39", "Se -0.81 -0.47 -2.54", "W -3.25 3.70 -0.04", "Se -1.54 2.50 1.43", "Se -1.62 2.80 -1.78", "W -0.02 3.87 -0.05", "Se 1.63 3.01 1.67", "Se 1.77 3.17 -1.70", "W 3.28 4.29 0.09", "Se 4.89 2.82 1.71", "W -3.45 -1.99 -0.15", "Se -1.74 -2.78 1.52", "Se -1.93 -3.12 -1.87", "W 1.58 -4.66 -0.04", "W -0.38 -1.95 -0.39", "Se 1.40 -2.59 1.43", "Se 1.61 -2.80 -1.78", "Se -3.28 -0.11 1.52", "Se -3.67 -0.11 -1.87"]}, "run_times": ["relaxation with r²SCAN+rVV10 in our DFT code (3 atoms): 8 s on 8 vCPUs (AMD EPYC).", "starting structures, relaxed by the learned potential PET-MAD-S 1.6 (80 atoms): 46 s on 4 vCPUs (AMD EPYC).", "r²SCAN+rVV10 relaxations in our DFT code, with searches for lower electronic states, 20 runs (80 to 81 atoms): 137 to 1,472 s each on 16 vCPUs (AMD EPYC, Intel Xeon).", "a search for resting places and paths, by the learned potential PET-MAD-S 1.6 (81 atoms): 1,275 s on 8 vCPUs (AMD EPYC).", "r²SCAN+rVV10 climbing elastic band in our DFT code, with a search for lower electronic states at its top, 2 runs (81 atoms): 8,364 to 12,221 s each on 16 vCPUs (Intel Xeon).", "single points in our DFT code, with searches for lower electronic states, by r²SCAN+rVV10, rev-vdW-DF2, RPBE, 6 runs (1 to 81 atoms): 50 to 4,766 s each on 16 vCPUs (AMD EPYC, AMD EPYC 9755, Intel Xeon).", "HSE06+rVV10 single point in our DFT code, started from r²SCAN+rVV10's, with searches for lower electronic states, 5 runs (1 to 81 atoms): 21 to 125 s each on one H100.", "single points in our DFT code, with searches for lower electronic states, by r²SCAN+rVV10 (80 atoms): 354 s on 16 vCPUs (AMD EPYC).", "r²SCAN+rVV10 relaxation of the solid metal in our DFT code (1 atoms): 23 s on 8 vCPUs (AMD EPYC)."]}